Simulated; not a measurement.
{"formula": "La4O4Se2S", "space_group": "Amm2", "property": "effective masses", "method": {"name": "r²SCAN without spin–orbit coupling or phonons, as the bare bands' conductivity masses, averaged over each edge's carriers at 300 K", "program": "The DFT code and BoltzTraP2 26.3.1", "known_error": "In our tests against HSE06 with spin–orbit coupling, r²SCAN's mean masses were 8% off for the electrons of 12 semiconductors and 13% off for the holes of nine, which were mostly too light."}, "notes": ["A carrier's mass is the harmonic mean over directions.", "The distance to the next band is the least at one k-point, among the states within 0.1 eV of the edge.", "Coordinates of k are in the reciprocal axes of the conventional cell.", "The remaining notes are on the crystal's structure and ground state.", "The gap in r²SCAN is typically 20 to 30% too narrow, by our tests."], "values": {"electron_mass_mₑ": 0.37, "electron_masses_by_direction_mₑ": {"along a": 0.14, "along b": 1.9, "along c": 3.2}, "electron_density_of_states_mass_mₑ": 0.84, "effective_density_of_conduction_states_at_300_K_per_cm3": 1.9e+19, "conduction_bottom_at": "zone-boundary point k = (0.5, 0, 0)", "distance_to_the_next_conduction_band_eV": 1.09, "hole_mass_mₑ": 1.2, "hole_masses_by_direction_mₑ": {"along b": 0.58, "along a": 1.7, "along c": 4.3}, "hole_density_of_states_mass_mₑ": 1.7, "effective_density_of_valence_states_at_300_K_per_cm3": 5.7e+19, "valence_top_at": "zone-boundary point k = (0.5, 0, 0)", "distance_to_the_next_valence_band_eV": 0.04}, "structure": {"cell": {"a": 8.497, "b": 4.082, "c": 13.141}, "sites": [["La", "2a", 0, 0, 0], ["La", "2b", 0.5, 0, 0.0249], ["La", "4c", 0.2326, 0, 0.6913], ["O", "2a", 0, 0, 0.5889], ["O", "2b", 0.5, 0, 0.6232], ["O", "4c", 0.2415, 0, 0.0948], ["Se", "4c", 0.3543, 0, 0.3633], ["S", "2a", 0, 0, 0.3149]], "relaxed_in": "r²SCAN", "starting_structure": "a calculated one, made by putting other elements into a structure from the Materials Project or the Crystallography Open Database and relaxing it with the learned potential PET-OMat"}, "ground_state": {"method": "r²SCAN", "program": "dft", "energy_above_hull_meV_per_atom": 2, "magnetic_order": "none"}, "run_times": {"this_property": ["r²SCAN single point with band energies (11 atoms, 48 k-points, bands at 56 k-points): 21 s on 4 vCPUs (AMD EPYC).", "r²SCAN single point with band energies, 5 runs (11 atoms, 48 k-points): from 20 s (bands at 249 k-points) to 32 s (bands at 320 k-points) on 16 vCPUs (AMD EPYC), summing to 2.0 min.", "BoltzTraP2, band interpolation and Boltzmann transport (11 atoms, 3 bands, 708 irreducible k-points): 25 s on 4 vCPUs (AMD EPYC).", "Together these used 35 vCPU-minutes."]}}